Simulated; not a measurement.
{"property": "capture of carriers at a defect's level", "host": "α-quartz SiO₂", "formula": "SiO2", "space_group": "P3_221", "defect": "Hf on a site of Si next to an interstitial O", "symbol": "Hf_Si–O_i", "level": "(-1/-2)", "method": "Every value is calculated by DFT, and not measured, in our plane-wave PAW DFT code. Each is under its method's name: the screened hybrid HSE06; DD-r²SCAN, which is r²SCAN with a share of 1/ε∞ = 0.417 of unscreened exact exchange; the middle-range hybrid HISS; or plain r²SCAN, whose gap is too narrow. The cell has 144 sites, on r²SCAN's lattice, with one mean-value k-point and smooth cutoffs centred on 510 eV (HSE06 and HISS) and 540 eV (DD-r²SCAN and r²SCAN). Each charge's start came from a search of many sites, shapes and spins in r²SCAN and HSE06, on an earlier build. HSE06 relaxed those starts. To find two states that a downhill path joins, one charge's structure is then given the other charge and relaxed. Each method relaxed both states at those spins, and followed each along the line through the minima, with closed shells kept unpolarised. Lower electronic states were searched for at both minima's structures, and not at the other points. The points take a looser SCF tolerance than the default, which moved a test's energy by under 0.2 meV. Where the carrier leaves its orbital on the defect, the difference of the two curves is extended as a straight line. Levels have Kumagai and Oba's correction (Phys. Rev. B 89, 195205), and count from that method's own band edges. The ions beyond the cell are added, as a second vibration that a point charge displaces, to the relaxation energies, Huang–Rhys factors, light, barriers and cross-sections. Cross-sections follow Alkauskas, Yan and Van de Walle (Phys. Rev. B 90, 075202), on each method's anharmonic curves. All take HSE06's electron–phonon coupling with the bands within 26 meV of the edge, uncorrected for the cell's charge, and a point charge's Sommerfeld factor at HSE06's harmonic mean mass. That analysis is by our own code. There is no spin–orbit coupling, dispersion term, vibrational entropy or narrowing of the gap by vibrations.", "lab_check": {"result": "This kind missed most of the marks that were set before it was compared with measurements. Only its levels passed. The figures are HSE06's, mostly for Si, Ge and GaN, and no gate oxide or silicon nitride was checked.", "levels": "Passed in HSE06 and DD-r²SCAN, and missed in the other two. 55 of 57 were found, and missed by 0.13 eV on average (10% of the gap), and by up to 0.67. DD-r²SCAN's missed by 0.13, HISS's by 0.18 and r²SCAN's by 0.28. Differences within a host missed by 0.14 eV, which is 90% of their mean size, though those over 0.2 eV had the right sign in 93% of pairs. The only three in oxides (Ga₂O₃ and ZnO) were all about 0.4 eV too shallow (34 to 71% of their depth). HSE06's gaps of GaN and AlN are 8% too narrow, and the other hybrids' 5 to 16% too wide. Oxides' gaps may be further off.", "relaxation_energies": "Missed. 20 were too large by 0.17 eV on average (53% of the measured mean), as an offset and not a factor, and the other hybrids' were larger still. In GaN about 0.07 eV of that comes from how the measured ones are defined. Changes within a host were good to 28%, and those over 0.1 eV had the right sign in 96% of pairs. Ten phonon energies were 37% too low, largely as they leave out the ions beyond the cell.", "light": "Missed. All 16 energies were too low, by 0.45 eV on average (17%; DD-r²SCAN's missed by 12% and HISS's by 11%) and by up to 1.3 in ZnO, though changes over 0.2 eV within a host all had the right sign. Ten widths in GaN were within 11% on average, but their order was unreliable.", "cross_sections": "Missed badly. 30 of 44 got a value. The 16 that release under three times their relaxation energy were off by a median factor of 10, and by up to 10⁵. The other 14 were off by a median factor of about 6,000, and by up to 10¹⁰ or more, nearly all too low, as were all 7 at attractive centres.", "barriers": "Missed. The cross-sections' own had a value for only 11, which missed by 0.02 eV on average, or as much as their size. Of the 16 classical barriers on the curves, 8 were under 0.1 eV, and the rest were 0.12 to 2.3 eV. So a high barrier or a small cross-section here doesn't show that the real capture is slow."}, "known_error": "A random sample, of 69 levels of 25 defects, was repeated in HSE06 in a cell about twice as large, at one k-point. In gaps over 2 eV the levels moved by 0.3% of the gap on average, the relaxation energies by 1.5% of their mean and the barriers by 5% of theirs. In narrower gaps those were 1.3%, 7% and 27%, the last mostly in a few cases. Cross-sections typically moved under twofold, but at worst by over 10⁵ (in Ge). By the later, fuller set of those repeats, about one in nine distances between the minima, and one in seven Huang–Rhys factors, moved by 10% or more. Searching 26 crossings in all coordinates changed their barriers by about 20% of their mean, and lowered 5 by over 0.1 eV. In a small cell, VASP's HSE06 repeated 172 sums of the two relaxation energies to 0.3% of their mean in the wider gaps, and to 0.5% in the narrower. In one more it ended in another electronic state, and was 55% higher. A barrier that rests on an extended curve is rough. Searching 61 defects again, with three times the random moves, found a lower state at 7 of their 183 stable charges (4%).", "definitions": "Q is the mass-weighted distance along the straight line from the higher charge's minimum (x = 0) to the lower's (x = 1). A charge's relaxation energy is its energy at the other's structure above its own minimum. Its phonon energy is from the cell's curvature along Q about that minimum, and its Huang–Rhys factor counts the phonons in its relaxation. A barrier on the curves is the least classical energy at which the two states meet, with the carrier at its band's edge. Tunnelling or a crossing off the line can make a real activation energy far lower, and a repulsive centre's field adds to it. Marcus's is (released − λ)²/4λ, for the mean relaxation energy λ, where the two are within twofold. A capture is inverted if it releases more than the final charge's relaxation energy. Light's energies are vertical ones, between the level and that band's edge. They're given where they lie in the gap and both charges keep the carrier on the defect, and don't show that it glows. A width is at half height, for a Gaussian. It takes one vibration along the line for all those in the cell, and so is narrower than they would give wherever soft and stiff ones both take part. A cross-section is for direct capture by many phonons alone, into one final structure, and is the coefficient over √(3kT/m), with the density-of-states mass. It leaves out capture through excited or hydrogen-like states, other vibrations, Auger capture and light, so a real one can be far larger. The carrier is taken to be in its band, though many oxides trap holes by themselves. A host's atom between the sites, with an empty site beside it, has sometimes just swung aside by about 1 Å, with its bonds whole. A small v is a vacancy.", "notes_with_values_in_HSE06_unless_they_name_another_method": ["Some of these results are doubtful; see the notes after them."], "band_gap_eV": {"HSE06": 7.82, "DD-r²SCAN": 10.58, "HISS": 8.97, "r²SCAN": 6.61}, "level_above_valence_band_eV": {"HSE06": 4.81, "DD-r²SCAN": 6.44, "HISS": 5.42, "r²SCAN": 4.0}, "distance_between_the_minima_u½Å": {"HSE06": 4.84, "DD-r²SCAN": 11.97, "HISS": 4.7, "r²SCAN": 4.98}, "longest_move_of_an_atom_Å": {"HSE06": 0.79, "DD-r²SCAN": 1.68, "HISS": 0.75, "r²SCAN": 0.82}, "part_of_each_relaxation_energy_from_ions_beyond_the_cell_eV": 0.33, "states": [{"charge": -1, "net_spin_μB": 1, "structure_in_HSE06": "One O lies between the sites, with 1 Si at 1.79 Å, 1 Hf at 2.05 Å and 1 O at 2.05 Å. One O lies between the sites, with 1 Si at 1.68 Å, 1 Hf at 2.05 Å and 1 O at 2.05 Å. One Hf lies on a 4-fold site of Si, with 5 O at 1.94 to 2.05 Å. A 2-fold site of O is empty, 1.19 Å from the O, 1.04 Å from the O and 1.35 Å from the Hf.", "relaxation_energy_eV": {"HSE06": 1.81, "DD-r²SCAN": 2.34, "HISS": 1.9, "r²SCAN": 1.65}, "phonon_energy_meV": {"HSE06": 26, "DD-r²SCAN": 33, "HISS": 27, "r²SCAN": 25}, "Huang_Rhys_factor": {"HSE06": 60.0, "DD-r²SCAN": 63.0, "HISS": 61.0, "r²SCAN": 55.0}}, {"charge": -2, "net_spin_μB": 0, "structure_in_HSE06": "One O lies between the sites, with 1 Si at 1.72 Å and 1 Hf at 1.99 Å. One O lies between the sites, with 1 Si at 1.68 Å and 1 Hf at 1.98 Å. One Hf lies 0.40 Å from a 4-fold site of Si, with 5 O at 1.98 to 2.04 Å. A 2-fold site of O is empty, 1.11 Å from the O, 1.39 Å from the O and 1.24 Å from the Hf.", "relaxation_energy_eV": {"HSE06": 2.03, "DD-r²SCAN": 2.21, "HISS": 2.12, "r²SCAN": 1.92}, "phonon_energy_meV": {"HSE06": 30, "DD-r²SCAN": 35, "HISS": 31, "r²SCAN": 29}, "Huang_Rhys_factor": {"HSE06": 59.0, "DD-r²SCAN": 56.0, "HISS": 60.0, "r²SCAN": 57.0}}], "electron_capture": {"reaction": "Hf_Si–O_i(-1) + e⁻ → Hf_Si–O_i(-2)", "centre": "repulsive", "energy_released_eV": {"HSE06": 3.02, "DD-r²SCAN": 4.14, "HISS": 3.56, "r²SCAN": 2.61}, "barrier_on_the_curves_eV": {"DD-r²SCAN": "not found, as the level stops moving"}, "Marcus's_barrier_eV": {"HSE06": 0.16, "DD-r²SCAN": 0.38, "HISS": 0.3, "r²SCAN": 0.09}, "emitted_light_eV": {"HSE06": 0.99, "DD-r²SCAN": 1.93, "HISS": 1.44, "r²SCAN": 0.69}, "its_width_at_0_K_eV": {"HSE06": 0.62, "HISS": 0.64}, "absorbed_light_that_frees_the_carrier_eV": {"HSE06": 4.83, "DD-r²SCAN": 6.48, "HISS": 5.46, "r²SCAN": 4.26}, "doubts_on_the_cross_section": "With the coupling at Hf_Si–O_i(-1) instead, HSE06 gives 5.8e-23 cm². A point charge overstates the repulsion of so heavy or weakly screened a carrier.", "direct_multiphonon_cross_section_at_300_K_cm²": {"HSE06": 1.5e-20, "HISS": 3.3e-22, "r²SCAN": 1.1e-19}, "its_range_among_the_hybrids_in_decades": 1.7, "in_HSE06": {"coupling_eV_per_u½Å": 0.033, "coupling_taken_at": "Hf_Si–O_i(-2)", "Sommerfeld_factor_at_300_K": 3.5e-05, "coefficient_at_300_K_cm³_per_s": 2.5e-13, "cross_section_cm²": {"150 K": 3.2e-22, "450 K": 1.2e-19}, "its_activation_energy_near_300_K_eV": 0.14}}, "hole_capture": {"reaction": "Hf_Si–O_i(-2) + h⁺ → Hf_Si–O_i(-1)", "centre": "attractive", "energy_released_eV": {"HSE06": 4.81, "DD-r²SCAN": 6.44, "HISS": 5.42, "r²SCAN": 4.0}, "barrier_rests_on_an_extended_curve_in": "DD-r²SCAN and r²SCAN", "barrier_on_the_curves_eV": {"HSE06": "not found, as too few points count", "DD-r²SCAN": "over 2.5", "HISS": "not found, as too few points count"}, "Marcus's_barrier_eV": {"HSE06": 1.09, "DD-r²SCAN": 1.91, "HISS": 1.44, "r²SCAN": 0.69}, "emitted_light_eV": {"HSE06": 2.99, "DD-r²SCAN": 4.1, "HISS": 3.51, "r²SCAN": 2.35}, "its_width_at_0_K_eV": {"HSE06": 0.59, "HISS": 0.61, "r²SCAN": 0.56}, "absorbed_light_that_frees_the_carrier_eV": {"HSE06": 6.83, "DD-r²SCAN": 8.65, "HISS": 7.53, "r²SCAN": 5.92}, "doubts_on_the_cross_section": "An attractive centre often captures much faster through its hydrogen-like states.", "direct_multiphonon_cross_section_at_300_K_cm²": {"r²SCAN": 1.1e-22}, "in_HSE06": {"coupling_eV_per_u½Å": 0.011, "coupling_taken_at": "Hf_Si–O_i(-1)", "Sommerfeld_factor_at_300_K": 130.0}}, "agreement_between_methods": {"the_level_lies": {"in the gap's upper half": "HSE06, DD-r²SCAN, HISS and r²SCAN"}, "the_electron's_capture_is": {"inverted": "HSE06, DD-r²SCAN, HISS and r²SCAN"}, "the_hole's_capture_is": {"inverted": "HSE06, DD-r²SCAN, HISS and r²SCAN"}, "range_of_λ_among_the_hybrids_as_percent_of_its_mean": 17}, "atoms_in_HSE06": {"orbital_that_takes_the_carrier": "By Löwdin's projections at x = 0.43 and one k-point, which can make like atoms differ, it has 54% on O1 (mostly p) and 39% on O2 (mostly p), and 0% on the half of the atoms that is furthest from the defect.", "bonds_and_near_distances_that_change_most_Å_from_-1_to_-2": ["O1–O2 2.05 → 2.36", "O7–Si1 1.660 → 1.734", "O2–Hf1 2.050 → 1.978", "O5–Hf1 1.970 → 2.041", "O1–Si1 1.786 → 1.716", "O1–Hf1 2.047 → 1.991", "Si1–O6 1.691 → 1.742"], "columns": "atom | place at x = 0, in Å from the defect's middle | move to x = 1, in Å | moments at x = 0 and 1, in μB | Bader charges likewise", "nearest_atoms": ["O1 | 0.26 1.08 -0.41 | -0.20 -0.05 -0.01 | 0.54 0.00 | -1.09 -1.50", "O2 | -0.82 -0.20 0.78 | 0.47 -0.30 0.56 | 0.41 0.00 | -1.22 -1.50", "Hf1 | 0.63 -0.94 -0.47 | -0.09 0.03 0.09 | 0.00 0.00 | 2.73 2.72", "Si1 | -0.27 1.30 1.28 | 0.06 -0.12 -0.01 | 0.01 0.00 | 3.34 3.32", "O3 | 1.88 -1.69 0.82 | 0.21 0.01 -0.22 | 0.00 0.00 | -1.52 -1.55", "O4 | -0.43 -2.36 -1.27 | -0.10 0.01 0.07 | 0.00 0.00 | -1.53 -1.55", "O5 | 1.88 -0.51 -1.93 | -0.11 -0.01 -0.04 | 0.00 0.00 | -1.52 -1.56", "O6 | -1.04 1.12 2.78 | 0.02 0.12 0.03 | 0.01 0.00 | -1.66 -1.66", "O7 | -0.94 2.76 0.89 | 0.03 -0.04 0.04 | 0.00 0.00 | -1.67 -1.66"]}, "curves_in_HSE06": {"columns": "x | Q in u½Å | the cell's energy in eV above its own minimum, of Hf_Si–O_i(-1) | of Hf_Si–O_i(-2). Brackets mark a point that the curve leaves out, as one charge's electrons are changing their state there or before it, and a dash one that wasn't obtained.", "points": ["-1.08 | -5.25 | 2.604 | 5.936", "-0.81 | -3.90 | 1.406 | 4.600", "-0.54 | -2.61 | 0.613 | 3.505", "-0.28 | -1.35 | 0.157 | 2.563", "0.00 | 0.00 | 0.000 | 1.694", "0.14 | 0.69 | 0.037 | 1.303", "0.29 | 1.38 | 0.144 | 0.953", "0.43 | 2.07 | 0.311 | 0.645", "0.57 | 2.77 | 0.532 | 0.385", "0.71 | 3.46 | 0.801 | 0.182", "0.86 | 4.15 | 1.116 | 0.049", "1.00 | 4.84 | 1.479 | 0.000", "1.25 | 6.04 | 2.214 | 0.170", "1.46 | 7.05 | (2.819) | 0.624", "1.67 | 8.07 | – | 1.414", "1.89 | 9.13 | – | 2.604"]}, "host_crystal": {"primitive_cell_Å": ["4.9192 0.0000 0.0000", "-2.4596 4.2602 0.0000", "0.0000 0.0000 5.4160"], "supercell_matrix": [[-2, 1, 0], [-2, -3, 0], [2, 1, 2]], "nearest_image_Å": 13, "means_over_directions_in_r²SCAN": {"optical_permittivity": 2.4, "static_permittivity": 4.5, "mean_longitudinal_optical_phonon_meV": 124}, "masses_of_one_band_and_valley_in_HSE06": {"electron": {"density_of_states": 0.49, "harmonic_mean": 0.49}, "hole": {"density_of_states": 4.2, "harmonic_mean": 3.0}}}, "notes_on_the_results": {"notes_with_values_in_HSE06_unless_they_name_another_method": ["This Hf_Si–O_i(-2) lies 0.46 eV above the lowest that was found at that charge, and so is metastable. The level between the two charges' lowest states is at 4.35 eV from the valence band's edge.", "In HSE06, HISS and r²SCAN an atom moves by over 0.6 Å, so one straight vibration describes the change only roughly.", "In DD-r²SCAN an atom ended over 0.25 Å from its start, so the values are for another structure than HSE06's.", "In DD-r²SCAN the level stops moving along the line before it reaches the conduction band. An excited state, which an extended curve may follow, or other motions could still take it there, so this doesn't show that electrons are captured slowly.", "In DD-r²SCAN the carrier changes its orbital on the defect between the minima. The curves keep to one orbital, so barriers beyond that change are less sure.", "In DD-r²SCAN a curve has a hump between the minima, so the straight line is a poor path, and its barriers, phonon energies and cross-sections may be far off.", "A level that involves a strongly relaxed state can depend on the cell. "]}, "run_times": ["HSE06 relaxation and search for lower electronic states in our DFT code, 4 runs (145 atoms): 18 to 25 s each on one H100.", "HSE06 in our DFT code: both charges' relaxations, the points of both curves, and the searches for lower electronic states (145 atoms): 161 s on one H100.", "HSE06 relaxation of the perfect supercell, and band edges in the primitive cell, in our DFT code (144 atoms): 15 s on one H200.", "HSE06 electron–phonon couplings with the band edges in our DFT code (145 atoms): 135 s on one H100.", "DD-r²SCAN in our DFT code: both charges' relaxations, the points of both curves, and the searches for lower electronic states (145 atoms): 356 s on one H100.", "DD-r²SCAN relaxation of the perfect supercell, and band edges in the primitive cell, in our DFT code (144 atoms): 14 s on one H200.", "HISS in our DFT code: both charges' relaxations, the points of both curves, and the searches for lower electronic states (145 atoms): 234 s on one H100.", "HISS relaxation of the perfect supercell, and band edges in the primitive cell, in our DFT code (144 atoms): 24 s on one H200.", "r²SCAN in our DFT code: both charges' relaxations, the points of both curves, and the searches for lower electronic states (145 atoms): 691 s on 32 vCPUs (AMD EPYC 9755).", "r²SCAN relaxation of the perfect supercell, and band edges in the primitive cell, in our DFT code (144 atoms): 10 s on 32 vCPUs (AMD EPYC)."]}